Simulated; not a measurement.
{"formula": "NiCl2", "space_group": "R-3m", "property": "the electronic and static permittivities, Born charges and optical vibrations at Γ", "method": {"name": "the dielectric response, starting from the crystal as relaxed in PBEsol", "program": "our DFT code", "run_in": "PBEsol", "as_run": ["Our DFT code calculated the response to a field and the vibrations at Γ by perturbation theory in PBEsol, for the relaxed crystal, in its magnetic order."], "by_quantity": ["birefringence: PBEsol, of the electrons alone, at long wavelengths; in size", "refractive index: PBEsol, of the electrons alone, at long wavelengths"], "in_general": "Perturbation theory gives the electronic permittivity and, except in most magnets, the Born charges. Where it can't take the ground state's functional, another stands in. Harmonic vibrations give the ions' part. Against measurements, r²SCAN's electronic permittivity was typically 5% off (HSE06's 2%), at worst 31% high or 66% low, and the top frequency 3%. Across 120 crystals, r²SCAN's static permittivity was typically 4% off below 20, and 21% above. Our DFT code gives the electrons' response and force constants. A repeat uses VASP. Our own scripts take slopes where runs give only forces or Berry phases, impose symmetry and sum rules, find the modes, and apply Gonze and Lee's formulas.", "caveats": ["In our tests r²SCAN's ε∞ was 7% above measurement in GaAs, but 29% in Cu₂O, whose band edge has d states."]}, "notes": ["Our DFT code calculated the response to a field and the vibrations at Γ by perturbation theory in PBEsol, for the relaxed crystal, in its magnetic order."], "caution": "Some of these results are doubtful; see the notes after them.", "values": {"electronic_permittivity": 5.19, "static_permittivity": 6.4, "refractive_index": 2.277, "birefringence": 0.595, "lowest_optical_vibration_at_Γ_in_cm⁻¹": 174, "highest_vibration_at_Γ_without_the_longitudinal_shift_in_cm⁻¹": 259, "highest_vibration_at_Γ_with_the_longitudinal_shift_in_cm⁻¹": 265}, "structure": {"cell": {"a": 3.418, "c": 18.018}, "sites": [["Ni", "3a", 0, 0, 0], ["Cl", "6c", 0, 0, 0.2619]], "relaxed_in": "PBEsol", "starting_structure": "a measured one from the Crystallography Open Database"}, "notes_on_the_results": {"notes": ["Electronic permittivity ε∞, with the ions held: 6.04 in the plane of a and b and 3.47 along c, with a mean of 5.19. Well below the gap and above the vibrations, the mean gives a refractive index of 2.277, and the birefringence is 0.595, with the lower index for a field along c. In PBEsol, whose gaps are usually too narrow, the least direct gap is only 1.18 eV, so the index and the figures that follow from it may be too large. In our tests r²SCAN's ε∞ was 7% above measurement in GaAs, but 29% in Cu₂O, whose band edge has d states.", "Born charges in e, as means over directions: Ni +1.52 (principal values +0.71, +1.93 and +1.93), Cl −0.76 (principal values −0.96, −0.96 and −0.35).", "Static permittivity, with the ions free and the cell held: 7.81 in the plane of a and b and 3.66 along c, with a mean of 6.43. Of the 1.24 that the ions add to the mean, 1.18 comes from the vibration at 230 cm⁻¹ (kinetic energy 55% Ni and 45% Cl). The polar vibrations' mean frequency, weighted by what each adds and taken over inverse squares, is 231 cm⁻¹.", "Optical vibrations at Γ, without the longitudinal shift, in cm⁻¹: 174 (×2), 230* (×2), 258*, 259. Those marked * are infrared-active. The lowest one's kinetic energy is 100% Cl, and the highest one's 100% Cl. With the field that a long polar wave brings, the highest frequency in any direction is 265 cm⁻¹, and that vibration's kinetic energy is 55% Ni and 45% Cl."], "on_the_method": {"caveats": ["In PBEsol, whose gaps are usually too narrow, the least direct gap is only 1.18 eV, so the index and the figures that follow from it may be too large."]}}, "run_times": {"this_calculation": ["Our DFT code, PBEsol DFPT Γ-point phonons, permittivity and Born charges with their ground state (6 atoms, 196 k-points, 448-point k-mesh for the field's response in a reduced basis, spin-polarised): 2.6 min on 16 vCPUs (AMD EPYC)."]}}